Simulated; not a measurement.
{"formula": "Ca3SbP", "space_group": "C2/m", "property": "effective masses", "method": {"name": "r²SCAN+rVV10 without spin–orbit coupling or phonons, as the bare bands' conductivity masses, averaged over each edge's carriers at 300 K", "program": "The DFT code and BoltzTraP2 26.3.1", "known_error": "In our tests against HSE06 with spin–orbit coupling, r²SCAN's mean masses were 8% off for the electrons of 12 semiconductors and 13% off for the holes of nine, which were mostly too light."}, "notes": ["A carrier's mass is the harmonic mean over directions.", "The distance to the next band is the least at one k-point, among the states within 0.1 eV of the edge.", "Spin–orbit coupling on its heavy atoms can change the masses markedly.", "The remaining notes are on the crystal's structure and ground state.", "Without spin–orbit coupling, a narrow gap in r²SCAN+rVV10 of a compound of Sb, Te, Hg or Tl can be too wide as well as too narrow."], "caution": "The crystal's structure or ground state is in some doubt; see the notes after the results.", "structure": {"cell": {"a": 8.537, "b": 14.49, "c": 5.125, "beta": 106.05}, "sites": [["Ca", "4g", 0, 0.1284, 0], ["Ca", "8j", 0.1695, 0.3708, 0.3559], ["Sb", "4i", 0.3042, 0, 0.1389], ["P", "4h", 0, 0.2153, 0.5]], "relaxed_in": "r²SCAN+rVV10", "starting_structure": "a calculated one from the Alexandria database"}, "values": {"electron_mass_mₑ": 0.59, "electron_masses_by_direction_mₑ": {"at 13° from the normal to the ab plane": 0.43, "along b": 0.7, "at 13° from a": 0.75}, "electron_density_of_states_mass_mₑ": 0.55, "effective_density_of_conduction_states_at_300_K_per_cm3": 1e+19, "conduction_bottom_at": "Γ", "distance_to_the_next_conduction_band_eV": 0.78, "hole_mass_mₑ": 0.96, "hole_masses_by_direction_mₑ": {"normal to the bc plane": 0.4, "along c": 2.7, "along b": 4.0}, "hole_density_of_states_mass_mₑ": 2.1, "effective_density_of_valence_states_at_300_K_per_cm3": 7.6e+19, "valence_top_at": "Γ", "distance_to_the_next_valence_band_eV": 0.63}, "ground_state": {"method": "r²SCAN+rVV10", "program": "dft", "energy_above_hull_meV_per_atom": 57, "magnetic_order": "none"}, "notes_on_the_results": {"notes": ["The remaining notes are on the crystal's structure and ground state.", "The crystal lies 57 meV per atom above another structure of this formula, one from Alexandria in space group Pnma."]}, "run_times": {"this_property": ["r²SCAN+rVV10 single point with band energies, 5 runs (10 atoms, 36 k-points): from 8 s (bands at 250 k-points) to 21 s (bands at 320 k-points) on 16 vCPUs, summing to 65 s.", "r²SCAN+rVV10 single point with band energies, 2 runs (10 atoms, 36 k-points): 7 s (bands at 30 k-points) and 14 s (bands at 1 k-point) on 4 vCPUs.", "BoltzTraP2, band interpolation and Boltzmann transport (10 atoms, 2 bands, 564 irreducible k-points): 34 s on 4 vCPUs (AMD EPYC).", "Together these used 21 vCPU-minutes."]}}